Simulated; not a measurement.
{"formula": "Ba2ScOsO6", "space_group": "Fm-3m", "property": "Mössbauer parameters", "of": {"nucleus": "189Os"}, "method": {"name": "r²SCAN", "program": "dft", "known_error": "These runs use the DFT code's usual PAW data, as the ground state did."}, "notes": ["The parameters are for atoms at rest. Velocities are for the γ ray of 36.2 keV. The coupling is eQVzz, for the ground level's tabulated quadrupole moment Q of +860 mb (Stone, IAEA, INDC(NDS)-0833, 2021).", "The hyperfine field rests on the calculated magnetic order, leaves out its orbital and dipolar parts, which can be as large, and isn't given as a value. It has hardly been tested at this nucleus, and may be several times off.", "The isomer shift is against a source of ¹⁸⁹Ir, from the density at the nucleus by a straight line that is fitted to the measured shifts of 5 sites. So few sites, none of them in an alloy, make the known error itself unsure, and three of them are complex ions, which we calculated in salts of our own choice. We haven't compared this nucleus's calculated couplings with measured ones.", "Spin–orbit coupling is left out, which can move the gradients at and beside Os. In our tests it moved some heavy elements' by next to nothing, and Bi's in Bi₂Se₃ by over half.", "The gradients are those of the magnetic state, whose order, uneven filling of the orbitals or slight distortion can give a site a gradient or an asymmetry that the structure's symmetry forbids.", "The gradient at Os depends on how its open d shell is filled, which spin–orbit coupling, left out here, can change. In our tests on four salts of Fe with nearly degenerate d orbitals, the splittings were mostly 1.6 to 3 times too large.", "The remaining notes are on the crystal's structure and ground state.", "The magnetic orders were compared without spin–orbit coupling, which is strong on Os, and can change which is lowest.", "r²SCAN can choose the wrong magnetic order, or give one to a crystal that really has none."], "caution": "The crystal's structure or ground state is in some doubt; see the notes after the results.", "structure": {"cell": {"a": 8.157}, "sites": [["Ba", "8c", 0.25, 0.25, 0.25], ["Sc", "4a", 0, 0, 0], ["Os", "4b", 0.5, 0.5, 0.5], ["O", "24e", 0.2583, 0, 0]], "relaxed_in": "r²SCAN", "starting_structure": "a calculated one from the Materials Project"}, "values": {"sites": {"Os": {"isomer_shift_mm_per_s": -0.04, "quadrupole_coupling_mm_per_s": -0.07, "Vzz_1e21_V_per_m2": -0.102, "asymmetry": 0, "Vzz_axis": "along ⟨100⟩ (towards a neighbouring O)", "contact_hyperfine_field_T": null}}}, "ground_state": {"method": "r²SCAN", "program": "dft", "energy_above_hull_meV_per_atom": 0, "magnetic_order": "antiferromagnetic"}, "notes_on_the_results": {"notes": ["At Os the calculation gives a contact hyperfine field of size 102.0 T.", "By Löwdin's projections in the DFT code, Os's d orbitals hold 5.72 electrons, and dxy + dx²−y² − (dxz + dyz)/2 − dz² is −0.01, with z along the axis of Vzz. These counts move charge from anions to cations, so they compare only between sites with like neighbours, and to about 0.03 electron. A positive imbalance makes Vzz more positive, but uneven p orbitals, which aren't counted, often outweigh it.", "The structure's symmetry would allow no gradient at Os, but the magnetic order, or a distortion too slight to be shown, breaks that symmetry.", "The remaining notes are on the crystal's structure and ground state.", "Without a U, the gap in r²SCAN of a compound with moments on an open d shell can be several times too narrow."]}, "run_times": {"this_property": ["r²SCAN single point with electric field gradients (20 atoms, 150 k-points, spin-polarised): 35 s on 4 vCPUs (Intel Xeon).", "r²SCAN single point (20 atoms, 150 k-points, spin-polarised): 18 s on 16 vCPUs (AMD EPYC).", "Together these used 7.1 vCPU-minutes."]}}